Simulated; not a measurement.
{"formula": "Ag2BiO3", "space_group": "Pnn2", "property": "spontaneous polarisation and its reversal", "method": {"name": "r²SCAN, with a search for a non-polar structure from which the Berry phase could be followed, at 0 K", "program": "The DFT code, with our own scripts for that search", "known_error": "In our tests on eight crystals a second program repeated the reference's energy within about 4 meV per atom, but those references all had sound paths to their crystals, and lay less than 200 meV per atom above them."}, "notes": ["The reference was relaxed with its symmetry held, and is given with its own axes, origin and order of sites.", "The search went on to far references, which take a large shear, or a shift of over 1.2 Å for some atom or 0.56 Å as a root mean square.", "Of six far references that were found, DFT was given only the two that a learned potential, PET-OMat, chose after relaxing each itself. No value here is the potential's.", "The values leave out spin–orbit coupling.", "The remaining notes are on the crystal's structure and ground state.", "r²SCAN puts Cu's and Ag's filled d levels too high, so such a compound's gap is typically 0.8 to 1.5 eV too narrow, and can close."], "structure": {"cell": {"a": 6.041, "b": 6.302, "c": 9.595}, "sites": [["Ag", "4c", 0.0278, 0.2532, 0], ["Ag", "4c", 0.2467, 0.0011, 0.2569], ["Bi", "2a", 0, 0, 0.6459], ["Bi", "2b", 0, 0.5, 0.3554], ["O", "4c", 0.1085, 0.7139, 0.5075], ["O", "4c", 0.1738, 0.6844, 0.1968], ["O", "4c", 0.1969, 0.8214, 0.8186]], "relaxed_in": "r²SCAN", "starting_structure": "a measured one from the Crystallography Open Database"}, "values": {"spontaneous_polarisation_μC_per_cm2": null, "switching_barrier_upper_bound_meV_per_atom": null, "polar_well_depth_upper_bound_meV_per_atom": 12.7, "ideal_switching_field_upper_bound_MV_per_cm": null, "reference_energy_above_the_crystal_meV_per_atom": 12.7, "reference_structure": {"space_group": "Pnna", "cell": {"a": 6.045, "b": 6.25, "c": 9.696}, "sites": [["Ag", "4a", 0, 0, 0], ["Ag", "4d", 0.2194, 0.25, 0.25], ["Bi", "4c", 0.25, 0, 0.6041], ["O", "4d", 0.8499, 0.25, 0.25], ["O", "8e", 0.0663, 0.6817, 0.062]]}}, "ground_state": {"method": "r²SCAN", "program": "dft", "energy_above_hull_meV_per_atom": 0, "magnetic_order": "none"}, "notes_on_the_results": {"notes": ["No polarisation or barrier is given. The reference is a non-polar structure halfway to the reversed crystal, but it has no gap, or one under 0.15 eV, in r²SCAN (whose gaps are usually too narrow). Each atom is taken straight to a nearby place of its kind in the reversed copy, so routes on which a group turns far, and most on which layers slide, aren't tried.", "A far one, in space group P-4n2, lies 51.8 meV per atom above the crystal. It gives no polarisation, since on the way to it the gap closes, or falls under 0.15 eV, in r²SCAN (whose gaps are usually too narrow).", "A far one, in space group P2/c, lies 157 meV per atom above the crystal. It gives no polarisation, since it has no gap, or one under 0.15 eV, in r²SCAN (whose gaps are usually too narrow)."]}, "run_times": {"this_property": ["r²SCAN relaxation, 5 runs (24 atoms): from 12 s (24 k-points, 6 steps) to 27 s (36 k-points, 13 steps) on 16 vCPUs (AMD EPYC), summing to 97 s.", "r²SCAN single point, 2 runs (24 atoms): 55 s (96 k-points) and 61 s (100 k-points) on 4 vCPUs (AMD EPYC).", "r²SCAN single point, 2 runs (24 atoms, 240 k-points): 28 to 34 s each on 16 vCPUs (AMD EPYC).", "The learned potential PET-OMat, screening of polarisation-switching paths (24 atoms, 6 paths): 34 s on 4 vCPUs (Intel Xeon).", "r²SCAN single point with band energies, 2 runs (24 atoms, 36 k-points): 18 s (bands at 43 k-points) and 19 s (bands at 25 k-points) on 16 vCPUs (AMD EPYC).", "r²SCAN single point with Berry-phase polarisation, 7 runs (24 atoms, 75 k-points): 2.1 to 3.7 min each on 4 vCPUs (AMD EPYC), summing to 21 min.", "r²SCAN single point with Berry-phase polarisation, stopped by an error, 2 runs (24 atoms, 75 k-points): 2.0 to 2.3 min each on 16 vCPUs (AMD EPYC).", "Together these used 3.6 vCPU-hours."]}}